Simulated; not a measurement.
{"formula": "RbCoSbCl6", "space_group": "P312", "property": "effective masses", "method": {"name": "r²SCAN+U+rVV10 without spin–orbit coupling or phonons, as the bare bands' conductivity masses, averaged over each edge's carriers at 300 K", "program": "The DFT code and BoltzTraP2 26.3.1"}, "notes": ["A carrier's mass is the harmonic mean over directions.", "The distance to the next band is the least at one k-point, among the states within 0.1 eV of the edge.", "A density-of-states mass is that of one band with both spins which would hold as many carriers.", "Spin–orbit coupling on its heavy atoms can change the masses markedly.", "The moments are held in their order, which a real crystal may have lost at 300 K. Another order, even of nearly the same energy, can halve or double a heavy mass.", "Values are capped at 50 mₑ. A heavier mass is only rough, and the interpolation's noise can make it far too light.", "These masses can depend strongly on the U, and with the same U two codes differed by a quarter in one of our tests. Real carriers in such a crystal may hop as small polarons, which are left out.", "Coordinates of k are in the reciprocal axes of the conventional cell.", "The remaining notes are on the crystal's structure and ground state.", "In our tests on five chlorides and bromides, the gap in r²SCAN with a U was up to 1.5 eV too narrow.", "r²SCAN+U+rVV10 can choose the wrong magnetic order, or give one to a crystal that really has none."], "caution": "Some of these results are doubtful; see the notes after them.", "values": {"electron_mass_mₑ": 26, "electron_masses_by_direction_mₑ": {"in the ab plane": 19, "along c": "over 50"}, "electron_density_of_states_mass_mₑ": 12, "effective_density_of_conduction_states_at_300_K_per_cm3": 1.1e+21, "conduction_bottom_at": "near k = (0.67, −0.33, 0.13)", "distance_to_the_next_conduction_band_of_its_spin_eV": 0.59, "distance_to_the_conduction_bottom_of_the_other_spin_eV": 0.99, "hole_mass_mₑ": 12, "hole_masses_by_direction_mₑ": {"in the ab plane": 8.4, "along c": "over 50"}, "hole_density_of_states_mass_mₑ": 10, "effective_density_of_valence_states_at_300_K_per_cm3": 8.2e+20, "valence_top_at": "near k = (0.32, 0.32, 0.17)", "distance_to_the_next_valence_band_of_its_spin_eV": 0.91, "distance_to_the_valence_top_of_the_other_spin_eV": 0.1}, "structure": {"cell": {"a": 6.633, "c": 7.169}, "sites": [["Rb", "1a", 0, 0, 0], ["Co", "1d", "1/3", "2/3", 0.5], ["Sb", "1f", "2/3", "1/3", 0.5], ["Cl", "6l", 0.0228, 0.3753, 0.7005]], "relaxed_in": "r²SCAN+U+rVV10 (U = 2.3 eV on Co)", "starting_structure": "a calculated one from the Alexandria database"}, "ground_state": {"method": "r²SCAN+U+rVV10", "program": "dft", "energy_above_hull_meV_per_atom": 55, "magnetic_order": "ferromagnetic", "kind_of_order_is_decided_in_this_method": false}, "notes_on_the_results": {"notes": ["The conduction band comes within 0.02 eV of its bottom at a point near k = (0.32, 0.32, 0.17) too.", "Electrons, whose edge lies at a point near k = (0.67, −0.33, 0.13): 18.9 mₑ in the ab plane and 110 along c, with a harmonic mean of 26.1. Their band comes within 0.02 eV of that edge at a point near k = (0.32, 0.32, 0.17), where the gap counts as direct. Their density-of-states mass, that of one band with both spins which would hold as many carriers as all their valleys do, is 12.3 mₑ. At the edge's own wavevector, the next band of its spin lies 0.66 eV higher. Among the states within 0.1 eV of the edge, that vertical distance falls to about 0.59 eV. The other spin's edge lies about 0.99 eV higher.", "Holes, whose edge lies at a point near k = (0.32, 0.32, 0.17): 8.36 mₑ in the ab plane and 52 along c, with a harmonic mean of 11.6. Their density-of-states mass, that of one band with both spins which would hold as many carriers as all their valleys do, is 10.2 mₑ. At the edge's own wavevector, the next band of its spin lies 1.01 eV lower. Among the states within 0.1 eV of the edge, that vertical distance falls to about 0.91 eV. The other spin's edge lies about 0.10 eV lower.", "The remaining notes are on the crystal's structure and ground state.", "The magnetic order is undecided, since the lowest states are too close to rank with confidence."], "on_the_method": {"known_error": "We have no test on magnets or on bands as narrow as its electrons' and holes', whose masses depend strongly on the functional and the U, and whose real carriers often hop as small polarons."}}, "run_times": {"this_property": ["r²SCAN+U+rVV10 single point with band energies, 4 runs (9 atoms, 150 k-points, spin-polarised): from 27 s (bands at 320 k-points) to 44 s (bands at 224 k-points) on 16 vCPUs, summing to 2.2 min.", "r²SCAN+U+rVV10 single point with band energies (9 atoms, 150 k-points, bands at 2 k-points, spin-polarised): 44 s on 4 vCPUs (Intel Xeon).", "BoltzTraP2, band interpolation and Boltzmann transport (9 atoms, 3 bands, 228 irreducible k-points): 3 s on 4 vCPUs (AMD EPYC).", "Together these used 39 vCPU-minutes."]}}